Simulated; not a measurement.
{"material": "amorphous SiO₂/largely crystalline HfO₂ with an oxide layer of Ac", "family": "dipole layers between amorphous silica and largely crystalline hafnia", "design": {"dopant": "Ac", "codopant": null, "share": 50}, "added_cations_1e14_per_cm2": {"Ac": 7.26}, "method": "Learned potentials made this structure. NEP89 quenched the two films, and PET-MAD relaxed them, and then, with every mass set to 25 u, melted the middle of the stack at 5000 K, held it at 3200 K for 4.5 ps, cooled it to 1400 K in 9 ps and then to 100 K, and relaxed it. r²SCAN at 500 eV (PAW, Γ point, dipole correction) then relaxed it for up to 12 steps, towards 0.12 eV/Å. Atoms tagged 0 stayed where the potentials put them, and those tagged 2 moved as one body. The undoped stacks' and crystalline oxides' values were calculated beforehand in the DFT code, with the same PAW files. A threshold shift is the vacuum step of a blank, which is the same stack with a layer of HfO₂, less this stack's.", "check_against_measurements": "This method missed its check: for six elements, differences between mean shifts were 0.32 V off, where 0.25 was allowed and predicting no change gives 0.44. That supports a large change's direction, and not its size. The other quantities are unchecked. No measured shift was compared for Ac.", "limits": "There is no silicon channel, gate metal or fixed charge, and the layer was put at the interface by hand. The potentials have no explicit long-range electrostatics. PET-MAD's energies favour large dipoles more than r²SCAN's do, so it probably exaggerates differences between layers. The slab's free faces can set its gap. The melt's height is fixed by an assumed volume for each oxide, which the added thickness mostly repeats.", "note": "This is one small glass. Its step scatters from glass to glass by 0.6 to 1.2 V, depending on the layer, so only the mean of many is a prediction. A state's shares are as the DFT code divides it among the atoms, and another division would give other shares.", "zero_of_the_shifts": "The blank only adds HfO₂ to HfO₂, which should shift nothing, yet its vacuum step lies 0.26 ± 0.05 V from that of the stack with no layer, for an unknown cause. So the zero of these shifts is unsure by about that much, and those from the blank were mostly more negative than the measured ones.", "threshold_shift_of_all_cells_V": {"mean": -0.705, "standard_error": 0.076, "cells": 128, "mean_from_the_stack_with_no_layer": -0.44}, "r2SCAN": {"vacuum_step_hafnia_less_silica_eV": -0.016, "slab_gap_eV": 3.671, "highest_filled_state_shares": {"O": 0.96, "Si": 0.0, "Hf": 0.04, "Ac": 0.0}, "lowest_empty_state_shares": {"O": 0.67, "Si": 0.15, "Hf": 0.1, "Ac": 0.08}, "threshold_shift_V": -0.868, "largest_force_left_eV_per_angstrom": 0.068, "dopants": {"Ac": {"effective_coordination_number": 6.06, "oxygen_bond_angstrom": 2.535, "share_of_its_oxygens_on_Si": 0.2, "share_of_its_oxygens_on_Hf": 0.73}}, "Si_O_Si_bridges": 45, "oxygens_on_one_Si": 6, "O_O_bonds": 0}, "structure_from_the_learned_potentials": {"cell_angstrom": [10.5, 10.5, 30.0], "elements": "O Si O O O O Si O O O Si O O Si O O Si Si Si O O Si O O O Si Si O Si O O O Si O O Si Si O O Si O Si O Si O O O O Si Si O O Si O O Si O O Si O O O O O O O Si O O O Si O O O Hf O O O O O Hf O O Hf O O Hf O O O Hf O O O Hf O O O Hf O Hf O O O O O O O O O O O Hf O O Hf Hf Hf O O Hf O O Hf Hf Hf Hf Hf Hf Hf O O O Hf Hf Hf O O O O O O Hf O O O O O O O O Ac O O O Ac Ac O Ac Ac O Ac Ac Ac", "tags": "01001000101100110111010010110011010010011000100000010010000101110110111111221222111211221221211221211122211212222211212222212122211111112111121211111111111111111111", "positions_angstrom": [[7.891, 5.193, 6.564], [9.351, 1.778, 10.57], [6.822, 0.282, 8.294], [1.609, 0.13, 8.244], [1.719, 2.059, 10.48], [0.536, 1.276, 6.123], [8.693, 3.921, 7.228], [8.406, 7.182, 8.265], [4.567, 0.968, 12.644], [0.491, 7.145, 8.158], [8.864, 4.655, 10.332], [7.816, 1.743, 10.116], [2.058, 3.404, 5.614], [9.74, 7.282, 9.204], [9.652, 6.098, 10.368], [7.092, 8.856, 10.115], [4.563, 2.6, 8.503], [4.778, 10.094, 11.842], [2.371, 8.048, 11.709], [7.359, 4.78, 10.934], [5.439, 8.671, 7.997], [9.997, 9.395, 11.386], [3.94, 5.146, 5.476], [1.858, 6.798, 5.885], [3.55, 9.106, 12.128], [4.308, 0.776, 6.174], [5.999, 5.686, 11.271], [0.985, 8.988, 11.84], [6.03, 9.64, 9.148], [7.02, 7.79, 6.091], [3.329, 2.069, 14.676], [4.054, 2.75, 10.035], [7.302, 1.797, 8.56], [9.83, 8.75, 9.908], [4.41, 7.724, 5.73], [0.564, 7.515, 6.561], [7.21, 8.519, 11.689], [9.622, 7.086, 5.934], [4.414, 2.258, 5.425], [2.721, 3.412, 10.72], [9.797, 0.562, 11.602], [1.221, 1.483, 9.047], [6.127, 2.892, 8.6], [3.434, 6.524, 6.211], [2.318, 6.885, 12.765], [3.928, 3.719, 7.548], [5.436, 10.142, 5.817], [4.317, 1.161, 7.766], [8.194, 6.815, 6.685], [3.628, 3.622, 5.959], [8.135, 2.38, 7.276], [3.149, 9.156, 17.484], [0.884, 2.815, 6.543], [3.536, 6.479, 7.821], [10.114, 1.397, 9.215], [1.424, 10.497, 6.623], [8.848, 4.271, 8.789], [2.868, 0.084, 5.886], [5.616, 8.594, 6.38], [9.574, 3.338, 11.132], [0.703, 9.109, 6.304], [6.774, 6.991, 11.928], [2.472, 3.653, 12.288], [4.976, 10.264, 10.23], [10.112, 3.799, 6.455], [2.596, 4.852, 9.913], [3.429, 6.195, 9.443], [1.507, 2.741, 8.06], [4.984, 6.043, 10.057], [8.736, 8.777, 12.264], [4.738, 1.427, 14.209], [0.743, 9.465, 16.231], [6.012, 2.446, 14.386], [10.199, 5.916, 20.885], [10.208, 0.591, 23.045], [8.46, 9.975, 22.758], [8.848, 0.063, 15.763], [6.708, 9.653, 24.57], [8.459, 7.251, 22.566], [8.456, 2.001, 22.559], [8.486, 4.924, 20.34], [6.894, 8.208, 20.054], [0.016, 6.933, 15.895], [4.957, 8.505, 24.147], [4.503, 0.707, 18.8], [5.12, 0.223, 15.254], [1.457, 8.507, 24.151], [1.456, 4.728, 22.761], [2.979, 7.066, 15.87], [4.957, 9.976, 22.756], [8.457, 3.252, 24.145], [2.48, 3.213, 19.401], [8.458, 4.726, 22.759], [1.446, 8.434, 19.414], [7.671, 7.793, 18.244], [3.209, 1.96, 24.514], [3.212, 7.211, 24.523], [6.749, 0.765, 20.824], [6.708, 5.84, 23.05], [2.907, 0.81, 20.895], [10.27, 0.421, 17.338], [4.988, 5.012, 19.188], [4.955, 4.728, 22.759], [6.704, 7.212, 24.518], [6.706, 1.96, 24.512], [1.27, 6.081, 18.297], [10.226, 0.733, 20.915], [4.954, 7.252, 22.563], [3.252, 6.104, 20.86], [4.955, 2.002, 22.559], [10.204, 1.959, 24.518], [1.457, 9.977, 22.758], [3.207, 0.591, 23.044], [1.454, 7.254, 22.568], [9.958, 3.283, 20.195], [8.558, 1.728, 20.355], [8.459, 8.504, 24.149], [5.158, 6.753, 20.199], [3.206, 9.653, 24.571], [1.454, 2.004, 22.561], [4.956, 3.252, 24.144], [10.209, 9.651, 24.574], [10.205, 7.209, 24.527], [1.435, 6.64, 20.222], [10.207, 5.842, 23.052], [1.253, 2.08, 20.455], [1.456, 3.254, 24.147], [6.709, 0.589, 23.043], [3.206, 5.842, 23.051], [5.862, 9.91, 19.661], [6.75, 5.748, 20.985], [7.344, 3.312, 19.895], [0.394, 2.009, 16.377], [9.336, 8.574, 15.765], [2.806, 9.924, 19.331], [6.031, 4.929, 17.388], [6.706, 4.4, 24.572], [9.364, 8.789, 17.773], [8.711, 1.154, 18.43], [5.163, 3.108, 17.41], [8.272, 5.83, 18.559], [10.207, 4.4, 24.575], [1.624, 7.749, 17.074], [3.205, 4.4, 24.574], [5.728, 7.015, 18.034], [5.307, 4.988, 12.525], [4.293, 8.707, 20.06], [2.717, 7.48, 10.198], [7.605, 7.653, 16.106], [6.147, 9.443, 12.49], [5.464, 5.528, 15.581], [2.861, 2.382, 17.085], [9.559, 3.89, 14.371], [7.63, 3.989, 16.516], [6.575, 9.638, 17.818], [3.318, 5.303, 14.105], [0.839, 2.506, 13.85], [1.353, 0.817, 18.675], [10.152, 4.646, 16.666], [4.83, 2.897, 20.238], [1.742, 4.086, 15.497], [4.985, 8.382, 16.066], [6.917, 1.44, 16.631], [7.221, 4.467, 14.097]]}, "structure_after_r2SCAN": {"cell_angstrom": [10.5, 10.5, 30.0], "elements": "O Si O O O O Si O O O Si O O Si O O Si Si Si O O Si O O O Si Si O Si O O O Si O O Si Si O O Si O Si O Si O O O O Si Si O O Si O O Si O O Si O O O O O O O Si O O O Si O O O Hf O O O O O Hf O O Hf O O Hf O O O Hf O O O Hf O O O Hf O Hf O O O O O O O O O O O Hf O O Hf Hf Hf O O Hf O O Hf Hf Hf Hf Hf Hf Hf O O O Hf Hf Hf O O O O O O Hf O O O O O O O O Ac O O O Ac Ac O Ac Ac O Ac Ac Ac", "tags": "01001000101100110111010010110011010010011000100000010010000101110110111111221222111211221221211221211122211212222211212222212122211111112111121211111111111111111111", "positions_angstrom": [[7.891, 5.193, 6.564], [9.358, 1.774, 10.56], [6.822, 0.282, 8.294], [1.609, 0.13, 8.244], [1.733, 2.052, 10.462], [0.536, 1.276, 6.123], [8.693, 3.921, 7.228], [8.406, 7.182, 8.265], [4.595, 1.007, 12.513], [0.491, 7.145, 8.158], [8.889, 4.656, 10.327], [7.823, 1.744, 10.107], [2.058, 3.404, 5.614], [9.74, 7.282, 9.204], [9.681, 6.097, 10.356], [7.104, 8.865, 10.097], [4.563, 2.6, 8.503], [4.764, 10.094, 11.806], [2.374, 8.032, 11.698], [7.376, 4.795, 10.871], [5.439, 8.671, 7.997], [9.995, 9.377, 11.372], [3.94, 5.146, 5.476], [1.858, 6.798, 5.885], [3.522, 9.129, 12.099], [4.308, 0.776, 6.174], [6.003, 5.678, 11.215], [0.972, 8.961, 11.823], [6.03, 9.64, 9.148], [7.02, 7.79, 6.091], [3.444, 2.224, 14.497], [4.052, 2.746, 10.02], [7.302, 1.797, 8.56], [9.82, 8.754, 9.884], [4.41, 7.724, 5.73], [0.564, 7.515, 6.561], [7.202, 8.511, 11.67], [9.622, 7.086, 5.934], [4.414, 2.258, 5.425], [2.726, 3.423, 10.7], [9.788, 0.538, 11.565], [1.221, 1.483, 9.047], [6.127, 2.892, 8.6], [3.434, 6.524, 6.211], [2.331, 6.844, 12.706], [3.928, 3.719, 7.548], [5.436, 10.142, 5.817], [4.317, 1.161, 7.766], [8.194, 6.815, 6.685], [3.628, 3.622, 5.959], [8.135, 2.38, 7.276], [3.232, 9.202, 17.3], [0.884, 2.815, 6.543], [3.536, 6.479, 7.821], [10.113, 1.401, 9.194], [1.424, 10.497, 6.623], [8.848, 4.271, 8.789], [2.868, 0.084, 5.886], [5.616, 8.594, 6.38], [9.59, 3.334, 11.1], [0.703, 9.109, 6.304], [6.779, 6.978, 11.896], [2.451, 3.679, 12.236], [4.946, 10.237, 10.188], [10.112, 3.799, 6.455], [2.615, 4.854, 9.864], [3.442, 6.209, 9.444], [1.507, 2.741, 8.06], [5.016, 6.071, 9.985], [8.73, 8.756, 12.24], [4.822, 1.503, 14.068], [0.834, 9.476, 16.08], [6.15, 2.448, 14.183], [10.267, 5.913, 20.709], [10.276, 0.589, 22.866], [8.528, 9.973, 22.579], [8.958, 0.047, 15.562], [6.776, 9.651, 24.391], [8.527, 7.25, 22.387], [8.524, 2.0, 22.38], [8.552, 4.917, 20.168], [6.994, 8.206, 19.882], [0.155, 6.961, 15.722], [5.025, 8.504, 23.968], [4.611, 0.707, 18.66], [5.13, 0.285, 15.117], [1.525, 8.505, 23.972], [1.524, 4.727, 22.582], [3.085, 7.078, 15.73], [5.025, 9.974, 22.576], [8.525, 3.251, 23.966], [2.537, 3.213, 19.255], [8.526, 4.725, 22.579], [1.55, 8.447, 19.276], [7.756, 7.797, 18.062], [3.277, 1.958, 24.335], [3.28, 7.21, 24.344], [6.836, 0.753, 20.658], [6.776, 5.838, 22.87], [2.979, 0.803, 20.733], [10.331, 0.392, 17.18], [5.052, 5.041, 19.031], [5.023, 4.726, 22.58], [6.772, 7.21, 24.339], [6.774, 1.959, 24.333], [1.363, 6.108, 18.139], [10.283, 0.724, 20.754], [5.022, 7.251, 22.384], [3.319, 6.116, 20.696], [5.023, 2.0, 22.379], [10.272, 1.957, 24.338], [1.525, 9.975, 22.579], [3.275, 0.589, 22.864], [1.522, 7.253, 22.389], [10.034, 3.272, 20.026], [8.631, 1.724, 20.165], [8.527, 8.503, 23.97], [5.236, 6.76, 20.022], [3.274, 9.651, 24.392], [1.522, 2.002, 22.382], [5.024, 3.251, 23.965], [10.277, 9.65, 24.395], [10.273, 7.208, 24.348], [1.508, 6.646, 20.05], [10.275, 5.841, 22.873], [1.323, 2.056, 20.27], [1.524, 3.253, 23.968], [6.777, 0.588, 22.864], [3.274, 5.841, 22.872], [5.966, 9.902, 19.474], [6.819, 5.736, 20.816], [7.426, 3.308, 19.684], [0.403, 2.023, 16.272], [9.442, 8.559, 15.584], [2.908, 9.923, 19.147], [6.146, 4.932, 17.266], [6.774, 4.399, 24.393], [9.451, 8.779, 17.602], [8.759, 1.087, 18.28], [5.244, 3.123, 17.273], [8.314, 5.816, 18.393], [10.275, 4.398, 24.395], [1.724, 7.764, 16.907], [3.273, 4.399, 24.395], [5.821, 7.016, 17.874], [5.298, 4.942, 12.416], [4.39, 8.71, 19.881], [2.732, 7.503, 10.166], [7.729, 7.612, 15.914], [6.129, 9.427, 12.454], [5.561, 5.548, 15.468], [2.947, 2.337, 16.942], [9.642, 3.962, 14.243], [7.715, 3.968, 16.384], [6.661, 9.612, 17.631], [3.381, 5.238, 14.096], [0.854, 2.482, 13.815], [1.416, 0.797, 18.523], [10.232, 4.654, 16.59], [4.911, 2.895, 20.052], [1.801, 4.07, 15.471], [5.101, 8.376, 15.884], [6.993, 1.453, 16.462], [7.326, 4.528, 14.0]]}, "run_times": ["melt and quench of 2 cells with the learned potential PET-MAD, 64 runs (164 atoms): 2,915 to 5,634 s each on 4 vCPUs (AMD EPYC, Intel Xeon).", "r²SCAN relaxation, 128 runs (164 atoms): 361 to 2,056 s each on 16 vCPUs (AMD EPYC, Intel Xeon).", "HSE06 single point, 4 runs (164 atoms): 862 to 1,192 s each on 16 vCPUs (AMD EPYC)."]}